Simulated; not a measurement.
{"formula": "CaSbO2I", "space_group": "Cmcm", "property": "effective masses", "method": {"name": "r²SCAN without spin–orbit coupling or phonons, as the bare bands' conductivity masses, averaged over each edge's carriers at 300 K", "program": "The DFT code and BoltzTraP2 26.3.1", "known_error": "In our tests against HSE06 with spin–orbit coupling, r²SCAN's mean masses were 8% off for the electrons of 12 semiconductors and 13% off for the holes of nine, which were mostly too light."}, "notes": ["A carrier's mass is the harmonic mean over directions.", "The distance to the next band is the least at one k-point, among the states within 0.1 eV of the edge.", "Spin–orbit coupling on its heavy atoms can change the masses markedly.", "Coordinates of k are in the reciprocal axes of the conventional cell.", "The remaining notes are on the crystal's structure and ground state.", "The gap in r²SCAN is typically 20 to 30% too narrow, by our tests."], "structure": {"cell": {"a": 5.665, "b": 13.254, "c": 5.489}, "sites": [["Ca", "4c", 0, 0.0901, 0.25], ["Sb", "4c", 0, 0.4282, 0.25], ["O", "8e", 0.271, 0, 0], ["I", "4c", 0, 0.759, 0.25]], "relaxed_in": "r²SCAN", "starting_structure": "a calculated one, made by putting other elements into a structure from the Materials Project or the Crystallography Open Database and relaxing it with the learned potential PET-OMat"}, "values": {"electron_mass_mₑ": 0.78, "electron_masses_by_direction_mₑ": {"along c": 0.59, "along b": 0.67, "along a": 1.5}, "electron_density_of_states_mass_mₑ": 1.4, "effective_density_of_conduction_states_at_300_K_per_cm3": 3.9e+19, "conduction_bottom_at": "near k = (0.15, 0, 0)", "distance_to_the_next_conduction_band_eV": 0.07, "hole_mass_mₑ": 1.3, "hole_masses_by_direction_mₑ": {"along a": 0.84, "along c": 1.5, "along b": 2.3}, "hole_density_of_states_mass_mₑ": 2.1, "effective_density_of_valence_states_at_300_K_per_cm3": 7.4e+19, "valence_top_at": "near k = (0.4, 1, 0)", "distance_to_the_next_valence_band_eV": 0.75}, "ground_state": {"method": "r²SCAN", "program": "dft", "energy_above_hull_meV_per_atom": 0, "magnetic_order": "none"}, "run_times": {"this_property": ["r²SCAN single point with band energies, 3 runs (10 atoms, 48 k-points): from 9 s (bands at 1 k-point) to 27 s (bands at 87 k-points) on 4 vCPUs (Intel Xeon), summing to 55 s.", "r²SCAN single point with band energies, 4 runs (10 atoms, 48 k-points): from 10 s (bands at 265 k-points) to 36 s (bands at 320 k-points) on 16 vCPUs, summing to 88 s.", "BoltzTraP2, band interpolation and Boltzmann transport (10 atoms, 4 bands, 629 irreducible k-points): 23 s on 4 vCPUs (AMD EPYC).", "Together these used 29 vCPU-minutes."]}}